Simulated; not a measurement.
{"material": "amorphous Sb₂₉Se₇₁", "family": "selector and phase-change alloys", "design": {"base": "Se", "second": "Sb", "second_percent": 29, "third": null, "third_percent": 0, "fourth": null, "fourth_percent": 0}, "nominal_atomic_percent": {"Sb": 29.0, "Se": 71.0}, "method": "One cell of this glass. A learned potential (a NEP) made a melt of about 100 atoms at 1400 K. The DFT code then cooled it on r²SCAN+rVV10's own forces, from 1200 to 300 K at 14 K/ps under 0.3 GPa, at Γ, with large-core PAW datasets, a cutoff of 300 eV, a smearing of 0.15 eV, steps of 10 fs and a loose convergence of the electrons. It then relaxed the atoms and the volume at 0 K, with its usual datasets. One cell's values scatter about the glass's. The load was chosen to bring six trial glasses near their measured densities when a learned potential cooled them. So fast a quench leaves more disorder than a real glass has, and the composition may really crystallise or unmix. The DFT code calculated the cells in r²SCAN+rVV10 at Γ, without spin. A cell counts as relaxed if no force is over 0.15 eV/Å. A learned potential proposes how the ions follow a strain or a field, and directions in which it slides are pinned. That can leave one cell's modulus a fifth too high. The moduli are Voigt's averages, an upper bound. Neighbours are counted within 0.4 Å of the sum of their covalent radii but not across four-membered rings, and their means are over the atoms. The mean bond length averages each kind of bond's median. The formation energy is from the elements' crystals, in the same build and at the same cutoff but on their own k-meshes, with no correction. The electrons' responses are plain r²SCAN's. ε∞ and the Born charges are by perturbation theory, on a shifted 2×2×2 mesh. The spectrum is the DFT code's, of independent electrons on a 2×2×2 mesh, with the empty bands raised by HSE06's shift. Tauc's line is fitted where α is 100,000 to 400,000 per cm. The index is at 1550 nm, from that spectrum alone. The index leaves out the defects' absorption, below the Tauc gap or under 0.25 eV in r²SCAN. From that cut up to the foot of the range of Tauc's fit, or to 0.2 eV above the cut if that is higher, ε₂ is capped by a curve of Tauc's form, (1 − cut/E)², which is scaled to meet the spectrum there, so that ε₂ falls to zero with no step. That shape is a choice. The cut, and the share of ε₂ that the cap keeps, are the whole glass's. A nearly gapless cell's index can be a fifth from the others'. In plain r²SCAN this cell's gap is 1.31 eV at Γ, but 1.18 eV on the spectrum's mesh, so a gap at Γ overstates its band gap.", "check_against_measurements": "None of these values has been checked against measurements.", "atoms_in_the_cell": {"Sb": 30, "Se": 73}, "density_g_per_cm3": 4.863, "youngs_modulus_gpa": null, "mean_coordination": 2.35, "mean_bond_length_angstrom": 2.565, "formation_energy_ev_per_atom": -0.107, "static_dielectric_constant": 17.27, "refractive_index": 2.997, "tauc_gap_ev": null, "bulk_modulus_gpa": null, "shear_modulus_gpa": null, "electronic_dielectric_constant": 9.08, "hse06_gap_between_levels_at_gamma_ev": 1.771, "failures": [], "structure_relaxed_by_dft": {"cubic_cell_side_angstrom": 14.76, "positions_angstrom": {"Sb": [[10.102, 4.682, 6.783], [8.755, 9.745, 8.385], [12.368, 11.373, 10.638], [1.669, 13.234, 11.58], [9.233, 10.767, 0.9], [8.267, 12.954, 11.386], [6.702, 6.555, 8.559], [7.696, 9.451, 4.024], [1.052, 14.69, 4.383], [8.021, 8.448, 11.882], [10.68, 7.19, 1.33], [12.869, 6.382, 4.371], [4.21, 14.15, 14.121], [3.329, 3.297, 0.89], [13.708, 3.16, 14.601], [10.412, 2.781, 2.485], [3.051, 1.715, 8.842], [6.268, 5.839, 0.132], [9.703, 2.277, 11.324], [2.999, 7.059, 2.071], [1.886, 5.046, 5.936], [6.602, 1.308, 2.516], [4.785, 9.357, 6.113], [6.78, 1.893, 6.379], [0.624, 7.903, 9.424], [13.941, 12.0, 1.655], [12.4, 2.147, 8.273], [13.302, 14.215, 13.332], [2.053, 3.55, 11.917], [2.925, 11.385, 1.812]], "Se": [[12.8, 8.218, 12.558], [3.01, 11.241, 6.188], [3.611, 14.738, 4.949], [0.784, 2.457, 9.936], [10.689, 0.513, 1.234], [7.893, 8.592, 1.12], [11.861, 11.188, 13.187], [1.54, 5.139, 1.05], [13.051, 0.885, 1.545], [4.452, 4.021, 8.532], [13.212, 6.298, 1.843], [13.839, 3.989, 5.164], [4.068, 12.496, 4.453], [8.422, 0.983, 8.135], [7.62, 10.897, 12.8], [7.909, 3.479, 2.111], [10.376, 5.67, 4.327], [4.841, 4.101, 13.637], [7.826, 14.508, 0.799], [5.172, 8.085, 13.95], [0.926, 10.715, 11.398], [12.261, 7.656, 7.724], [3.192, 7.813, 9.105], [13.394, 13.76, 10.7], [10.105, 8.519, 10.349], [10.844, 7.244, 13.445], [6.434, 8.978, 9.795], [11.065, 9.673, 4.944], [11.39, 9.614, 2.021], [6.567, 0.583, 13.754], [10.965, 4.142, 0.265], [4.488, 4.936, 6.338], [14.063, 4.853, 12.303], [10.728, 2.159, 6.288], [14.562, 11.016, 3.97], [8.458, 5.685, 10.315], [1.919, 7.182, 4.439], [0.191, 9.697, 0.823], [0.589, 13.604, 7.718], [13.483, 4.413, 7.482], [7.605, 4.36, 6.137], [14.547, 6.905, 13.378], [0.597, 10.444, 9.029], [14.511, 7.798, 6.965], [1.345, 13.453, 1.372], [11.206, 3.838, 9.906], [1.007, 2.222, 3.138], [3.755, 6.293, 10.849], [4.103, 1.883, 11.197], [12.798, 1.851, 12.55], [3.196, 7.463, 12.835], [8.206, 11.792, 3.075], [11.481, 9.849, 7.397], [6.57, 12.721, 9.412], [2.004, 10.417, 14.266], [10.89, 13.311, 13.606], [6.862, 10.896, 6.208], [0.433, 1.017, 6.762], [7.424, 3.613, 10.931], [2.825, 3.177, 4.39], [5.11, 9.243, 3.524], [1.517, 1.97, 14.01], [11.088, 11.994, 4.651], [5.054, 5.494, 2.449], [8.47, 7.51, 6.935], [8.014, 0.525, 4.518], [4.106, 12.45, 12.19], [9.194, 3.745, 13.418], [5.151, 12.548, 1.157], [6.504, 0.317, 9.44], [2.519, 13.391, 9.095], [10.137, 12.354, 9.656], [13.311, 12.468, 5.344]]}}, "notes_on_the_results": {"why_null": "Values of tauc_gap_ev that aren't known to be sound are left out. Values of youngs_modulus_gpa, bulk_modulus_gpa and shear_modulus_gpa that aren't known to be sound are left out."}, "run_times": ["melt and quench on a learned NEP in LAMMPS, and an anneal on PET-MAD-S 1.6, of which only 4 hot melts are used here, 6 runs (97 to 103 atoms): 684 to 1,301 s each on 4 vCPUs (AMD EPYC, Intel Xeon).", "r²SCAN+rVV10 dynamics in the DFT code, for one of a quench's four stages, 16 runs (97 to 103 atoms): 2,446 to 9,288 s each on 16 vCPUs (AMD EPYC, Intel Xeon).", "r²SCAN+rVV10 relaxation, 4 runs (97 to 103 atoms): 114 to 489 s each on 8 vCPUs (Intel Xeon).", "r²SCAN+rVV10 elastic constants in the DFT code, with the ions' moves proposed by the learned potential PET-MAD-S 1.6, 4 runs (97 to 103 atoms): 211 to 526 s each on 16 vCPUs (AMD EPYC, Intel Xeon).", "r²SCAN optical spectrum and HSE06 levels in the DFT code, 4 runs (97 to 103 atoms): 168 to 490 s each on 16 vCPUs (Intel Xeon).", "r²SCAN response to a field in the DFT code, 4 runs (97 to 103 atoms): 324 to 826 s each on 16 vCPUs (AMD EPYC, Intel Xeon).", "r²SCAN+rVV10 force constants in the DFT code, along moves proposed by the learned potential PET-MAD-S 1.6, 4 runs (97 to 103 atoms): 162 to 596 s each on 16 vCPUs (AMD EPYC, Intel Xeon)."]}